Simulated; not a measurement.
{"what": "the Si 2p, Ga 2p and O 1s XPS lines at a defect", "defect": "a vacancy of O", "place": "0.7 Å into the amorphous SiO₂ from interface 1, the Ga face, (0001), of GaN under SiO₂", "stack": "SiO₂ on the polar faces of GaN", "series": ["XPS lines: the O vacancy in a stack of SiO₂ on the polar faces of GaN, by its depth at interface 1, the Ga face, (0001), of GaN under SiO₂"], "model": "The clean cell has 266 atoms and is 11.5 × 11.5 Å in the plane. It repeats 12 Å of GaN and 13 Å of amorphous SiO₂, with no vacuum. In the plane the GaN has r²SCAN's lattice constant (a = 3.184 Å). The film is one small, fully bonded network of about 2.3 g/cm³, which stands in for the glass. Interface 1 has 12 Ga–O bonds to the film. Interface 2 has seven N–Si and four N–Ga bonds to the film, with four Ga atoms in the film beside it. Both faces' bonding was chosen by counting electrons, to fill every bond and to offset the crystal's polarisation. The cell has one threefold Ga atom and three threefold O atoms. The cell is one of 48 networks that were annealed by switching bonds under a model of springs, with six H atoms on chosen sorts of site. The learned potential PET-MAD relaxed the lowest, and r²SCAN chose among eight for a low energy, a clean gap, a small field in the channel and a usual density. The cell was aged until 47 anneals and pushes with PET-MAD proposed nothing that r²SCAN put 0.01 eV lower. r²SCAN then relaxed its atoms and its period. A real interface has many local structures, and this is only one.", "method": "XPS binding energies by ΔSCF in VASP 6.6.1, with plane waves to 420 eV and PAW potentials, in the screened hybrid HSE06, the meta-GGA r²SCAN and the GGA PBEsol, each self-consistent. A binding energy is the total energy with one core electron taken from one atom, less the ground state's, with the atoms held. The valence electrons relax about the hole. The hole is spherical and has no spin, and the other core electrons are frozen, so there are no multiplets, spin–orbit splittings, satellites or widths. The structures were relaxed beforehand in our DFT code's HSE06. The runs have the one k-point (¼, ¼, ¼). The electron leaves the cell, and the hole's periodic images are removed by this study's own solution of Komsa and Pasquarello's model, with the layers' calculated optical permittivities. That leaves a lone hole at its nearest interface, with the thick layer on each side going on for ever, and with any layer of under 8.5 Å between them as it is. No layer has free carriers. The defect has the lowest form that a search found near its site, from starts that were built by rule or proposed by learned potentials. It's named as it was built, and its bonds show what it became. Only a few of the added and near atoms have a hole. Most near ones were picked for a bond to an added atom or for the largest change of their potential in our DFT code, so they aren't typical. Each charge has the spin that a search for lower electronic states found in our DFT code, and keeps it with the hole. Of the charges that stayed at the defect, those given are up to three that HSE06 has lowest as the Fermi level crosses the gap of GaN, with the one at its top, and the neutral one of a bare O vacancy. None under −4 was tried, and those over +4 only for some impurities and added protons. The defect's own images are removed by that model too, with static permittivities, and its cell is lined up with the clean stack at the far atoms. The PAW files are Ga_d, H, N, O and Si_GW. VASP's warning from BRMIX comes once, as a charged cell's run starts from neutral atoms' densities, and is harmless there. Where mixing didn't settle, a run went on by direct minimisation, and any error from FEXCP is that first try's.", "known_errors": "Against measurements, this study's HSE06 values (r²SCAN's at metals) were off on average by 0.32 eV (28.4%) in 55 shifts of atoms at interfaces or defects (with the right sign in 50 of the 51 of 0.3 eV or more), 0.33 eV (12.1%) in 16 shifts between layers (with the right sign in 16 of the 16 of 0.3 eV or more) and 0.42 eV (42% of a typical shift of 1 eV) in 38 lines counted from another element's or from a metal's Fermi level. Our marks are 25% with nine right signs in ten for each of the first two groups, and 0.5 eV for the third. By those, the first misses. Without GeO₂'s values, whose miss led us to change Ge's PAW file, the first group was 0.29 eV (26.6%) off, and the first misses. 49 more measured values have no calculated one. A measured peak's assignment to a bonding is itself often inferred, and some were measured on another shell, as Ga's and Ge's 3d. Of the shifts in the first two groups, Si's 36 were 0.20 eV (10.8%) off; Ga's 6 were 0.39 eV (55%) off, too small; O's 12 were 0.50 eV (32.1%) off. As a test of the frozen core, HSE06's shifts between gas molecules were set against all-electron ΔSCF in PySCF: Si 2p was, on average over 5 shifts, 0.26 eV (12%) too large; Ga 2p was, on average over 2 shifts, 0.08 eV (5%) too large; O 1s was, on average over 15 shifts, 0.02 eV (1%) off. In r²SCAN, a cell of twice the area moved six shifts in three clean stacks by up to 0.04 eV (4% of a shift of 1 eV), and a 4 × 4 mesh of k-points by up to 0.01. A shift between two layers includes this model's interface dipole. Its error can only be judged from the band offsets, which have the functional's own error too. In our DFT code's HSE06 its barrier for holes from GaN into amorphous SiO₂, at its (0001) face, is 1.16 eV (53%) under the median of 4 laboratories' measurements, which span 1.4 eV. In our DFT code's HSE06 its barrier for holes from GaN into amorphous SiO₂, at its (000-1) face, is 1.60 eV (60%) under the median of 2 laboratories' measurements, which span 1.1 eV. Over this study's defects the size checks average 0.02, 0.03 and 0.07 eV at charges 0, ±1 and ±2 (about 9, 3 and 6% of the initial-state changes), though far-reaching forms have none. At ±3 and ±4, where few have one, the correction for the defect's images averages 0.4 eV (25%). No higher charge has one, so those are the least sure. ", "notes": ["A hole and its periodic images can pull an empty level under the filled ones, and the lowest state then has electrons in that level, which sudden photoemission need not put there. Where that happened or was likely, or the run didn't settle, the value is instead that of the state which direct minimisation reaches from the ground state's orbitals, with no empty bands, of which VASP warns. That is so in r²SCAN for Si185 in charge +2.", "No value is given where the hole pulls an empty level under the filled ones, and draws electrons into it, which sudden photoemission need not do. That is so in PBEsol for Si185 in charge +2."], "conventions": "A shift is positive where the binding energy is higher, and counts from a layer's mean line in the clean stack: Si 2p and O 1s from that of the amorphous SiO₂ and Ga 2p from that of the GaN. A mean line is that of the layer's regular inner atoms, with their mean initial state and the mean screening of up to three of them. A shift's initial-state part is that of the core's Kohn–Sham level in the ground state, and its final-state part is the rest, which comes from how the hole is screened. Each binding energy is calculated as a difference from the same line in a gas, and put on an absolute scale by the measured Si 2p at 107.3 eV in SiH₄ (as given in Ozaki, arXiv:1607.05544, 2016) and O 1s at 539.9 eV in H₂O (as given in Huang, J. Chem. Theory Comput., 20, 7990, 2024). A shift uses no measured value. The valence edge of GaN is its bulk's, at the layer's middle in the clean stack, in each functional's own bands, and a crystal's includes spin–orbit coupling. Its distance from this cell's last filled level is our DFT code's, with r²SCAN's for PBEsol. A measurement from the Fermi level is higher by that level's height over the edge. An IAO charge is an atom's charge in our DFT code's intrinsic atomic orbitals, in HSE06, without the hole. Atoms keep their numbers in the clean stack. A depth counts from the plane that divides two layers, which an interface's own atoms can lie on either side of. Interface 1 is the Ga face, (0001), of GaN under SiO₂. Interface 2 is the N face, (000-1), of GaN under SiO₂. Added atoms follow the last. A change is an atom's binding energy with the defect, less its own in the clean stack. Places in Å count from the defect's centre, with z across the layers. A size check is what a cell of twice the area, relaxed again, would add to a line's initial-state part, going by the potential at that atom in our DFT code's HSE06. The values don't include it.", "mean_lines_of_the_clean_stack": [{"line": "Ga 2p", "layer": "GaN", "inner_atoms": 45, "of_which_a_hole_counts_in_the_mean": 1, "shift_eV": "the zero", "Ga 2p binding energy from the valence edge of GaN, less that of gaseous GaCl₃ from the vacuum, eV": {"HSE06": -11.11, "r²SCAN": -10.52, "PBEsol": -10.16}, "standard_deviation_of_their_initial_state_shifts_in_PBEsol_eV": 0.11, "slope_of_the_layer's_initial_state_shifts_along_z_in_PBEsol_eV_per_nm": -0.02, "part of the line that is screening by the other layers, in the continuum model, eV": 0.05}, {"line": "Si 2p", "layer": "amorphous SiO₂", "inner_atoms": 19, "of_which_a_hole_counts_in_the_mean": 3, "shift_eV": "the zero", "Si 2p binding energy from the valence edge of GaN, eV": {"HSE06": 100.65, "r²SCAN": 101.21, "PBEsol": 101.28}, "standard_deviation_of_their_initial_state_shifts_in_PBEsol_eV": 0.14, "slope_of_the_layer's_initial_state_shifts_along_z_in_PBEsol_eV_per_nm": 0.08, "part of the line that is screening by the other layers, in the continuum model, eV": -0.13}, {"line": "O 1s", "layer": "amorphous SiO₂", "inner_atoms": 36, "of_which_a_hole_counts_in_the_mean": 3, "shift_eV": "the zero", "O 1s binding energy from the valence edge of GaN, eV": {"HSE06": 529.62, "r²SCAN": 530.25, "PBEsol": 530.56}, "standard_deviation_of_their_initial_state_shifts_in_PBEsol_eV": 0.16, "slope_of_the_layer's_initial_state_shifts_along_z_in_PBEsol_eV_per_nm": 0.08, "part of the line that is screening by the other layers, in the continuum model, eV": -0.13}], "the_same_atoms_in_the_clean_stack": [{"atom": "Si185", "place": "1.8 Å into the amorphous SiO₂ from interface 1", "bonds_angstrom": {"O238": 1.606, "O228": 1.615, "O243": 1.627, "O153": 1.668}, "iao_charge": 1.78, "Si 2p shift, eV": {"HSE06": -0.7, "r²SCAN": -0.71, "PBEsol": -0.71}, "parts_of_PBEsol's_shift_eV": {"initial_state": -0.31, "final_state": -0.4}}, {"atom": "Ga150", "place": "0.8 Å into the GaN from interface 1", "bonds_angstrom": {"N129": 1.93, "N135": 1.942, "N134": 1.958, "O153": 2.004}, "iao_charge": 0.95, "Ga 2p shift, eV": {"HSE06": 0.51, "r²SCAN": 0.47, "PBEsol": 0.43}, "parts_of_PBEsol's_shift_eV": {"initial_state": 0.2, "final_state": 0.23}}, {"atom": "O238", "place": "1.0 Å into the amorphous SiO₂ from interface 1", "bonds_angstrom": {"Si185": 1.606, "Ga145": 1.812}, "bond_angles_degrees": [131], "iao_charge": -0.88, "O 1s shift, eV": {"HSE06": -1.43, "r²SCAN": -1.45, "PBEsol": -1.43}, "parts_of_PBEsol's_shift_eV": {"initial_state": -0.45, "final_state": -0.98}}, {"atom": "O228", "place": "3.0 Å into the amorphous SiO₂ from interface 1", "bonds_angstrom": {"Si185": 1.615, "Si189": 1.623}, "bond_angles_degrees": [138], "iao_charge": -0.91, "O 1s shift, eV": {"HSE06": -0.08, "r²SCAN": -0.1, "PBEsol": -0.12}, "parts_of_PBEsol's_shift_eV": {"initial_state": 0.08, "final_state": -0.2}}], "with_the_defect": [{"charge": "+2", "net_spin_moment_mu_B": 0, "Fermi levels at which our DFT code's HSE06 has it lowest of the charges that stayed at the defect, in eV over the valence edge of GaN where that layer comes nearest, in a gap of 3.21 eV": [0.0, 1.75], "place": "0.7 Å into the amorphous SiO₂ from interface 1", "atoms_with_a_hole": [{"atom": "Si185", "which": "2.4 Å from the defect's centre", "place": "2.3 Å into the amorphous SiO₂ from interface 1", "bonds_angstrom": {"O238": 1.542, "O228": 1.568, "O243": 1.57}, "bond_angles_degrees": [117, 120, 122], "iao_charge": 1.84, "Si 2p shift, eV": {"HSE06": 1.96, "r²SCAN": 1.73}, "change_eV": {"HSE06": 2.65, "r²SCAN": 2.45}, "size_check_eV": 0.05}, {"atom": "Ga150", "which": "2.3 Å from the defect's centre", "place": "1.1 Å into the GaN from interface 1", "bonds_angstrom": {"N134": 1.866, "N135": 1.879, "N129": 1.894}, "bond_angles_degrees": [115, 119, 121], "iao_charge": 0.94, "Ga 2p shift, eV": {"HSE06": 1.91, "r²SCAN": 1.8, "PBEsol": 1.68}, "parts_of_PBEsol's_shift_eV": {"initial_state": 1.71, "final_state": -0.03}, "change_eV": {"HSE06": 1.4, "r²SCAN": 1.33, "PBEsol": 1.26}, "parts_of_PBEsol's_change_eV": {"initial_state": 1.51, "final_state": -0.25}, "size_check_eV": 0.04}, {"atom": "O238", "which": "2.6 Å from the defect's centre", "place": "1.0 Å into the amorphous SiO₂ from interface 1", "bonds_angstrom": {"Si185": 1.542, "Ga145": 1.855}, "bond_angles_degrees": [155], "iao_charge": -0.84, "O 1s shift, eV": {"HSE06": 0.95, "r²SCAN": 0.86, "PBEsol": 0.74}, "parts_of_PBEsol's_shift_eV": {"initial_state": 1.66, "final_state": -0.92}, "change_eV": {"HSE06": 2.38, "r²SCAN": 2.3, "PBEsol": 2.17}, "parts_of_PBEsol's_change_eV": {"initial_state": 2.11, "final_state": 0.06}, "size_check_eV": 0.08}, {"atom": "O228", "which": "2.9 Å from the defect's centre", "place": "3.2 Å into the amorphous SiO₂ from interface 1", "bonds_angstrom": {"Si185": 1.568, "Si189": 1.679}, "bond_angles_degrees": [132], "iao_charge": -0.88, "O 1s shift, eV": {"HSE06": 2.13, "r²SCAN": 2.02, "PBEsol": 1.88}, "parts_of_PBEsol's_shift_eV": {"initial_state": 2.23, "final_state": -0.35}, "change_eV": {"HSE06": 2.22, "r²SCAN": 2.12, "PBEsol": 2.0}, "parts_of_PBEsol's_change_eV": {"initial_state": 2.14, "final_state": -0.14}, "size_check_eV": 0.03}], "near_atoms_angstrom": {"N129": [-0.65, 0.79, -2.07], "Ga150": [-1.08, -1.03, -1.79], "Si185": [-1.65, 0.84, 1.55], "Ga136": [1.13, 1.37, -1.79], "O238": [-2.02, 1.68, 0.31], "O243": [-2.12, -0.64, 1.71], "O228": [-0.51, 1.4, 2.47], "Ga142": [2.08, -1.78, -1.27], "N135": [0.28, -2.33, -1.91], "O154": [2.34, -2.0, 0.5], "N121": [2.49, 0.07, -1.9], "Ga145": [-2.03, 2.08, -1.5], "N134": [-2.86, -1.48, -2.13], "Si204": [-3.53, -1.48, 1.23], "N122": [1.47, 3.19, -2.07], "Si189": [-0.07, 2.97, 2.88], "O235": [-0.06, -1.93, 3.7]}, "PBEsol's initial-state changes of the near atoms' lines, with no hole, eV": {"N129 1s": 1.92, "Ga150 2p": 1.51, "Si185 2p": 2.34, "Ga136 2p": 1.28, "O238 1s": 2.11, "O243 1s": 2.15, "O228 1s": 2.14, "Ga142 2p": 0.82, "N135 1s": 1.04, "O154 1s": 0.83, "N121 1s": 0.94, "Ga145 2p": 1.32, "N134 1s": 0.88, "Si204 2p": 1.17, "N122 1s": 0.73, "Si189 2p": 1.24, "O235 1s": 0.66}}, {"charge": "0", "net_spin_moment_mu_B": 0, "Fermi levels at which our DFT code's HSE06 has it lowest of the charges that stayed at the defect, in eV over the valence edge of GaN where that layer comes nearest, in a gap of 3.21 eV": [1.76, 3.21], "place": "0.7 Å into the amorphous SiO₂ from interface 1", "new_bonds_angstrom": {"Ga150–Si185": 2.47}, "atoms_with_a_hole": [{"atom": "Si185", "which": "1.7 Å from the defect's centre", "place": "1.7 Å into the amorphous SiO₂ from interface 1", "bonds_angstrom": {"O238": 1.62, "O243": 1.626, "O228": 1.651, "Ga150": 2.475}, "iao_charge": 1.45, "Si 2p shift, eV": {"HSE06": -1.57, "r²SCAN": -1.58, "PBEsol": -1.46}, "parts_of_PBEsol's_shift_eV": {"initial_state": -0.45, "final_state": -1.01}, "change_eV": {"HSE06": -0.87, "r²SCAN": -0.87, "PBEsol": -0.75}, "parts_of_PBEsol's_change_eV": {"initial_state": -0.14, "final_state": -0.61}, "size_check_eV": 0.01}, {"atom": "Ga150", "which": "1.8 Å from the defect's centre", "place": "0.5 Å into the GaN from interface 1", "bonds_angstrom": {"N135": 2.013, "N129": 2.024, "N134": 2.035, "Si185": 2.475}, "iao_charge": 0.48, "Ga 2p shift, eV": {"HSE06": -0.37, "r²SCAN": -0.39, "PBEsol": -0.37}, "parts_of_PBEsol's_shift_eV": {"initial_state": -0.3, "final_state": -0.07}, "change_eV": {"HSE06": -0.88, "r²SCAN": -0.86, "PBEsol": -0.8}, "parts_of_PBEsol's_change_eV": {"initial_state": -0.5, "final_state": -0.3}, "size_check_eV": 0.02}, {"atom": "O238", "which": "2.7 Å from the defect's centre", "place": "1.0 Å into the amorphous SiO₂ from interface 1", "bonds_angstrom": {"Si185": 1.62, "Ga145": 1.817}, "bond_angles_degrees": [125], "iao_charge": -0.87, "O 1s shift, eV": {"HSE06": -1.75, "r²SCAN": -1.73, "PBEsol": -1.68}, "parts_of_PBEsol's_shift_eV": {"initial_state": -0.4, "final_state": -1.28}, "change_eV": {"HSE06": -0.32, "r²SCAN": -0.29, "PBEsol": -0.25}, "parts_of_PBEsol's_change_eV": {"initial_state": 0.05, "final_state": -0.3}, "size_check_eV": -0.01}, {"atom": "O228", "which": "2.3 Å from the defect's centre", "place": "2.6 Å into the amorphous SiO₂ from interface 1", "bonds_angstrom": {"Si189": 1.639, "Si185": 1.651}, "bond_angles_degrees": [139], "iao_charge": -0.9, "O 1s shift, eV": {"HSE06": -0.32, "r²SCAN": -0.33, "PBEsol": -0.34}, "parts_of_PBEsol's_shift_eV": {"initial_state": 0.21, "final_state": -0.55}, "change_eV": {"HSE06": -0.24, "r²SCAN": -0.23, "PBEsol": -0.22}, "parts_of_PBEsol's_change_eV": {"initial_state": 0.13, "final_state": -0.35}, "size_check_eV": 0.01}], "near_atoms_angstrom": {"Si185": [-1.39, 0.35, 0.95], "Ga150": [-0.99, -0.86, -1.17], "O228": [-0.32, 1.14, 1.93], "N129": [-0.62, 0.88, -2.13], "Ga136": [1.12, 1.43, -1.76], "O238": [-2.23, 1.54, 0.25], "N135": [0.28, -2.25, -1.88], "Ga142": [2.07, -1.75, -1.26], "O243": [-2.32, -0.68, 1.8], "N121": [2.5, 0.12, -1.88], "O154": [2.31, -2.1, 0.5], "Ga145": [-2.01, 2.1, -1.47], "Si189": [-0.08, 2.64, 2.55], "N134": [-2.75, -1.4, -2.04], "O226": [1.49, 3.0, 2.39], "Si204": [-3.6, -1.56, 1.27], "N122": [1.51, 3.25, -2.06]}, "PBEsol's initial-state changes of the near atoms' lines, with no hole, eV": {"Si185 2p": -0.14, "Ga150 2p": -0.5, "O228 1s": 0.13, "N129 1s": 0.32, "Ga136 2p": 0.34, "O238 1s": 0.05, "N135 1s": -0.15, "Ga142 2p": 0.03, "O243 1s": -0.18, "N121 1s": 0.2, "O154 1s": 0.07, "Ga145 2p": 0.08, "Si189 2p": 0.14, "N134 1s": -0.33, "O226 1s": 0.0, "Si204 2p": -0.1, "N122 1s": 0.01}}], "agreement_of_the_functionals_on_the_changes": {"margin": 0.1, "all methods": {"on_each_atom's_sign": {"agree": 8, "disagree": 0}, "on_each_pair's_order": {"agree": 26, "disagree": 0, "too_close_to_tell": 2}}, "r²SCAN against HSE06": {"on_each_atom's_sign": {"agree": 8, "disagree": 0}, "on_each_pair's_order": {"agree": 26, "disagree": 0, "too_close_to_tell": 2}, "mean_difference": -0.0487, "mean_absolute_difference_as_percent_of_the_mean_size": 4.7, "mean_absolute_difference_in_changes_between_atoms_as_percent_of_their_mean_size": 5.1}, "PBEsol against HSE06": {"on_each_atom's_sign": {"agree": 7, "disagree": 0}, "on_each_pair's_order": {"agree": 19, "disagree": 0, "too_close_to_tell": 2}, "mean_difference": -0.04, "mean_absolute_difference_as_percent_of_the_mean_size": 10.3, "mean_absolute_difference_in_changes_between_atoms_as_percent_of_their_mean_size": 10.2}}, "median minutes for one hole on 32 CPUs, with each functional starting from the last one's orbitals": {"PBEsol": 5.7, "r²SCAN": 5.6, "HSE06": 50.6}, "run_times": ["single points of the ground state in VASP, in PBEsol, then r²SCAN, then HSE06, 3 runs (265 to 266 atoms): 4,015 to 5,020 s each on 32 vCPUs (Intel Xeon).", "single points with a core hole in VASP, in PBEsol, then r²SCAN, then HSE06, 19 runs (265 to 266 atoms): 2,601 to 7,629 s each on 32 vCPUs (AMD EPYC, Intel Xeon).", "single points with a core hole and no empty bands in VASP, from PBEsol's ground state, in PBEsol, then r²SCAN (265 atoms): 1,494 s on 32 vCPUs (AMD EPYC).", "single points with a core hole in VASP, in PBEsol, then r²SCAN (265 atoms): 632 s on 32 vCPUs (Intel Xeon)."]}